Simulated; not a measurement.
{"formula": "MoO3", "space_group": "Pna2_1", "property": "Pockels effect", "method": {"name": "r²SCAN perturbation theory for χ⁽²⁾, the Raman tensors, the Born charges and the vibrations at Γ, in a clamped cell at 0 K and at low optical frequency", "program": "The DFT code, with our own scripts for combining those by Veithen, Gonze and Ghosez's formula", "known_error": "In our tests on ten bulk crystals with gaps over 1.5 eV in r²SCAN, a main entry was typically 16% from the measured one and 0.6 to 1.3 times it, but three or four times off against films of AlN and GaN, and other entries were rougher."}, "notes": ["r is in Voigt's notation, with x, y and z along a, b and c. Symmetry gives the entries that aren't listed, and all change sign in the inverted crystal.", "Each largest value is over all polarisations of the light and directions of the field. The field's sense, which isn't given, is the one that makes r positive, and its parts' signs follow that.", "A field E changes the refractive index n by −n³rE/2.", "The remaining notes are on the crystal's structure and ground state.", "The gap in r²SCAN is typically 20 to 30% too narrow, by our tests."], "values": {"largest_r_pm_per_V": 32.1, "largest_n3r_pm_per_V": 547, "largest_n3r_over_the_permittivity_along_the_field_pm_per_V": 8.17, "of_the_largest_r": {"light_polarised": "along c", "field": "along c", "electrons_part_pm_per_V": 1.04, "ions_part_pm_per_V": 31.1, "clamped_permittivity_along_the_field": 125.0, "vibrations_that_give_most": [{"frequency_cm-1": 141, "part_pm_per_V": 19.5, "kinetic_energy": "66% on O and 34% on Mo"}, {"frequency_cm-1": 130, "part_pm_per_V": 5.55, "kinetic_energy": "63% on Mo and 37% on O"}]}, "of_the_largest_n3r_over_the_permittivity": {"light_polarised": "along c", "field": "at θ = 73° from z and φ = 0° from x", "refractive_index": 2.573, "r_pm_per_V": 9.31, "electrons_part_pm_per_V": 0.3, "ions_part_pm_per_V": 9.01, "clamped_permittivity_along_the_field": 19.4, "vibrations_that_give_most": [{"frequency_cm-1": 141, "part_pm_per_V": 5.64, "kinetic_energy": "66% on O and 34% on Mo"}, {"frequency_cm-1": 130, "part_pm_per_V": 1.61, "kinetic_energy": "63% on Mo and 37% on O"}]}, "r_pm_per_V": {"r33": 32.1, "r13": 2.41, "r23": -2.27, "r42": -0.25, "r51": -0.17}, "electrons_parts_pm_per_V": {"r33": 1.04, "r13": -0.13, "r23": -0.34, "r42": -0.25, "r51": -0.08}, "ions_parts_pm_per_V": {"r33": 31.1, "r13": 2.54, "r23": -1.92, "r42": 0.0, "r51": -0.09}, "refractive_indices_for_light_polarised": {"along a": 2.087, "along b": 2.219, "along c": 2.573}}, "measured": ["Measured on MoO3 (Pnma): refractive index 2.3."], "structure": {"cell": {"a": 5.587, "b": 5.423, "c": 7.163}, "sites": [["Mo", "4a", 0.0834, 0.006, 0], ["O", "4a", 0.0083, 0.9309, 0.2479], ["O", "4a", 0.1987, 0.2867, 0.4594], ["O", "4a", 0.2488, 0.271, 0.0362]], "relaxed_in": "r²SCAN", "starting_structure": "a calculated one from the Materials Project"}, "ground_state": {"method": "r²SCAN", "program": "dft", "energy_above_hull_meV_per_atom": 0, "magnetic_order": "none"}, "notes_on_the_results": {"notes": ["The electrons' response keeps r²SCAN's own gap, which is about 2.3 eV on its k-mesh, though a mesh can miss the band edges. The cell is clamped, as above its acoustic resonances, so the part that a piezoelectric strain adds is left out.", "The product n³r is largest for about the same light and field as r.", "The remaining notes are on the crystal's structure and ground state.", "The crystal's relaxation began in space group Pc with 16 atoms in the primitive cell, and ended within 0.03 Å of the higher symmetry of space group Pna2_1."]}, "run_times": {"this_property": ["r²SCAN DFPT Raman tensors and χ⁽²⁾ with their ground state (16 atoms, 80 k-points, 100-point k-mesh for the density and further k-points of its own for the field's response): 2.5 min on 16 vCPUs (AMD EPYC).", "r²SCAN DFPT Γ-point phonons, permittivity and Born charges with their ground state (16 atoms, 72 k-points, further k-points of its own for the field's response): 53 s on 16 vCPUs (AMD EPYC).", "r²SCAN DFPT Γ-point phonons with their ground state (16 atoms, 280 k-points): 2.0 min on 16 vCPUs (AMD EPYC).", "Together these used 87 vCPU-minutes."]}}